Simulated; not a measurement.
{"material": "amorphous Si₀.₈Sc₀.₂O₁.₆₃N₀.₁₈ on monolayer WSe₂", "family": "amorphous insulators on monolayer channels", "design": {"channel": "WSe2", "host": "Si", "guest": "Sc", "share": 0.2, "nitrogen": 0.1}, "what": "one periodic stack of amorphous Si₀.₈Sc₀.₂O₁.₆₃N₀.₁₈ and monolayer WSe₂, with two interfaces", "formula": "Sc10W12H8N10O84Se24Si40", "method": "A stack is periodic, with one perfect trigonal prismatic sheet of 12 formula units between the two faces of a film of the insulator. The film was melted and quenched alone by the learned potential PET-MAD, with every mass set to 25 u, and four hydrogens on each face, which extra anions balance (two H₂O in an oxide). Restraints kept it within 21 Å, the anions apart, and each hydrogen on an anion near its face. That potential, with D3's dispersion, laid the sheet on the film and set the stack's height. Then r²SCAN+rVV10 relaxed its atoms for up to about eight steps at Γ, and r²SCAN at one other k-point lined up the sheet and the film's middle by the potentials at their atoms. The insulator's edges are medians over 6 cells of the glass alone, which PET-MAD quenched and r²SCAN relaxed. They are from PBE0 with 1/ε∞ of exact exchange, in one snapshot of PET-MAD's zero-point and 300 K vibrations. The sheet is cut from the 2H crystal, as r²SCAN+rVV10 relaxes that. Its edges are the free sheet's in HSE06, each moved as spin–orbit coupling moves r²SCAN's. The code is our DFT code, but for the crystal, the spin–orbit shifts and the glass's ε∞, which are VASP's.", "check_against_measurements": {"summary": "This method failed its check, against 20 barriers for holes by photoemission on MoS₂ and WS₂ of one or more layers. A change of insulator was 1.31 eV off (root mean square), where 0.5 was allowed and predicting no change gives 1.28. The values were 1.0 eV off, and the worst, one each of TiO₂ and ZnO, 2.5 eV. Three changes of channel on silica were 0.95 eV off, against 0.57. Six conduction edges by internal photoemission were from 0.4 eV too low to 1.4 eV too high. These figures are from before hydrogen was tethered to the anions in the melt. The channel's gap, which the barrier for electrons subtracts, is unchecked, as are the density, the permittivity and the bonds.", "properties": {}}, "caveats": ["The barriers rest on the dipoles of the film's faces, which the potential and the assumed amount of hydrogen set, and the standard errors leave that out. The potential feels no long-range field, and nothing keeps a film unpolarised. So a stack's barriers are for the film's middle, between faces whose own can differ by 2 eV. An insulator that is grown on a sheet may meet it quite differently, and its screening of the sheet's gap isn't included.", "A stack has a gap if r²SCAN gives it over 0.3 eV at its one k-point. The others are averaged in, and the mean is unsound if they are the majority.", "By our own rule, a cell is partly crystallised if its cations' strongest Bragg peak is over half a perfect crystal's. Glassy ones have 0.15 to 0.4 of it, and some lie between.", "The hybrid's gaps of these glasses can miss those of real films by about 2 eV either way. Silica's is 9.9 eV against a measured 8.9 (Afanas'ev and Stesmans, 2000).", "The quick quench leaves defects in some films, such as molecules of water, or silicon with under four anions."], "against_photoemission": "This very pair wasn't compared. In the check's SiO₂ on multilayer WSe₂, the insulator's conduction edge over the channel's valence edge is 0.41 eV below one group's measured value. Nitrogen moves the valence edge, and this design may miss by another amount.", "this_stack": {"electron_barrier_ev": 2.926, "hole_barrier_ev": 2.734, "r2scan_gap_at_one_k_point_ev": 2.216}, "mean_of_all_stacks": {"electron_barrier_ev": 1.997, "hole_barrier_ev": 3.656, "percent_with_a_gap": 100.0}, "partly_crystallised": false, "strongest_bragg_peak_of_the_cations": 0.193, "closest_pair_across_without_hydrogen": {"atoms": "Se–Sc", "angstrom": 2.79}, "hydrogens_on_no_anion": 0, "quench_ps": 14.1, "structure_from_learned_potential": {"lattice_angstrom": [[11.424, 0.0, 0.0], [-5.712, 9.894, 0.0], [0.0, 0.0, 27.849]], "sites_fractional": [["W", 0.1676, 0.6866, 0.0571], ["Se", 0.8326, 0.3522, 0.9991], ["Se", 0.8341, 0.3545, 0.1183], ["W", 0.3332, 0.0196, 0.0582], ["Se", 0.0009, 0.6874, 0.9974], ["Se", 0.0036, 0.6879, 0.1169], ["W", 0.1672, 0.1864, 0.0581], ["Se", 0.8358, 0.8548, 0.9989], ["Se", 0.832, 0.8506, 0.1175], ["W", 0.3324, 0.5189, 0.0565], ["Se", 0.9993, 0.1854, 0.9986], ["Se", 0.0002, 0.1861, 0.1178], ["W", 0.4996, 0.8543, 0.0572], ["Se", 0.1652, 0.5183, 0.9973], ["Se", 0.1683, 0.5207, 0.1171], ["W", 0.4979, 0.3511, 0.0577], ["Se", 0.167, 0.0198, 0.9982], ["Se", 0.1668, 0.0197, 0.1179], ["W", 0.6661, 0.6887, 0.0562], ["Se", 0.3328, 0.351, 0.9974], ["Se", 0.3335, 0.3544, 0.1175], ["W", 0.8325, 0.0194, 0.0585], ["Se", 0.4994, 0.6877, 0.9965], ["Se", 0.4982, 0.6865, 0.1152], ["W", 0.6658, 0.1861, 0.0591], ["Se", 0.3333, 0.8543, 0.9974], ["Se", 0.3334, 0.8526, 0.1176], ["W", 0.8368, 0.5214, 0.0579], ["Se", 0.5003, 0.1851, 0.9985], ["Se", 0.4988, 0.1866, 0.1182], ["W", 0.0015, 0.8532, 0.0578], ["Se", 0.6673, 0.518, 0.9978], ["Se", 0.6669, 0.5228, 0.1151], ["W", 0.0006, 0.3535, 0.0583], ["Se", 0.6676, 0.0222, 0.9989], ["Se", 0.6652, 0.0182, 0.1183], ["O", 0.1498, 0.9183, 0.2875], ["Si", 0.6466, 0.3713, 0.5242], ["O", 0.1484, 0.1439, 0.6118], ["Si", 0.1208, 0.0655, 0.5607], ["O", 0.8884, 0.6101, 0.2166], ["Si", 0.874, 0.9394, 0.8789], ["Si", 0.127, 0.4949, 0.624], ["O", 0.0271, 0.4394, 0.5779], ["O", 0.4135, 0.9081, 0.635], ["O", 0.4758, 0.8014, 0.5646], ["O", 0.3879, 0.7158, 0.7474], ["Si", 0.697, 0.2319, 0.334], ["Si", 0.7908, 0.0825, 0.6096], ["O", 0.556, 0.6485, 0.2153], ["O", 0.5769, 0.9553, 0.7069], ["Si", 0.9677, 0.3588, 0.4565], ["Si", 0.0024, 0.3781, 0.3433], ["O", 0.2823, 0.1181, 0.3522], ["O", 0.1497, 0.1483, 0.2773], ["O", 0.5306, 0.3061, 0.8847], ["O", 0.7983, 0.7209, 0.6093], ["O", 0.1766, 0.3869, 0.6337], ["O", 0.208, 0.9889, 0.5504], ["O", 0.9779, 0.2077, 0.2385], ["Sc", 0.3338, 0.907, 0.2651], ["O", 0.285, 0.0341, 0.4445], ["O", 0.6322, 0.5421, 0.2868], ["O", 0.4072, 0.8611, 0.3192], ["O", 0.0514, 0.2724, 0.3277], ["Si", 0.8227, 0.5991, 0.592], ["O", 0.8075, 0.1222, 0.5536], ["O", 0.6916, 0.5, 0.5591], ["O", 0.8186, 0.226, 0.4686], ["Si", 0.5179, 0.0148, 0.8271], ["O", 0.9732, 0.3774, 0.3984], ["O", 0.9621, 0.814, 0.4767], ["O", 0.3117, 0.8476, 0.5093], ["O", 0.8165, 0.3987, 0.7206], ["Si", 0.7259, 0.1675, 0.5168], ["Si", 0.7998, 0.8436, 0.5795], ["Si", 0.9691, 0.1537, 0.8053], ["Si", 0.4827, 0.7404, 0.7952], ["O", 0.4571, 0.0367, 0.8764], ["Si", 0.4067, 0.7687, 0.6168], ["O", 0.8379, 0.8016, 0.2475], ["Si", 0.5343, 0.5251, 0.4021], ["O", 0.4731, 0.5645, 0.3584], ["O", 0.4863, 0.7306, 0.6582], ["Si", 0.4481, 0.1533, 0.7415], ["O", 0.4461, 0.6118, 0.8291], ["N", 0.6256, 0.8282, 0.2937], ["Sc", 0.9911, 0.7466, 0.266], ["Sc", 0.7245, 0.4134, 0.8907], ["O", 0.6835, 0.1052, 0.827], ["O", 0.7488, 0.3139, 0.5416], ["Sc", 0.3851, 0.0722, 0.5055], ["O", 0.0619, 0.9237, 0.3883], ["Si", 0.6258, 0.7519, 0.4736], ["O", 0.041, 0.5003, 0.6693], ["O", 0.9437, 0.0443, 0.4699], ["O", 0.6743, 0.1074, 0.6323], ["O", 0.8697, 0.0323, 0.7692], ["O", 0.7402, 0.9186, 0.9074], ["Si", 0.7828, 0.8565, 0.2926], ["Si", 0.9021, 0.6987, 0.7558], ["N", 0.9988, 0.503, 0.4824], ["O", 0.4913, 0.2619, 0.5257], ["O", 0.8953, 0.0121, 0.3049], ["O", 0.5634, 0.3096, 0.7542], ["Si", 0.1902, 0.1843, 0.7429], ["O", 0.9793, 0.6625, 0.7152], ["O", 0.1142, 0.2023, 0.6988], ["Sc", 0.1103, 0.8017, 0.5177], ["Sc", 0.8182, 0.434, 0.2511], ["Si", 0.5607, 0.9336, 0.2964], ["Sc", 0.7099, 0.61, 0.2128], ["O", 0.2536, 0.6435, 0.6139], ["O", 0.462, 0.0531, 0.7802], ["N", 0.9568, 0.9451, 0.5552], ["N", 0.9646, 0.8725, 0.8972], ["O", 0.1676, 0.1794, 0.5187], ["Sc", 0.4668, 0.6038, 0.2875], ["O", 0.9345, 0.2743, 0.8076], ["Si", 0.8032, 0.2592, 0.8358], ["O", 0.4886, 0.3642, 0.411], ["O", 0.3838, 0.3983, 0.2638], ["Si", 0.7883, 0.8678, 0.7711], ["N", 0.7083, 0.5527, 0.3876], ["Si", 0.7451, 0.5968, 0.329], ["O", 0.7617, 0.3684, 0.8135], ["O", 0.3651, 0.1192, 0.2638], ["Sc", 0.5046, 0.319, 0.2595], ["Si", 0.9173, 0.5208, 0.6847], ["Si", 0.8862, 0.8986, 0.4965], ["O", 0.7584, 0.8256, 0.4372], ["O", 0.8565, 0.3223, 0.3158], ["N", 0.6228, 0.788, 0.7574], ["N", 0.5615, 0.0484, 0.5115], ["O", 0.1041, 0.5267, 0.3227], ["O", 0.543, 0.5961, 0.4536], ["O", 0.8264, 0.5213, 0.6406], ["O", 0.8727, 0.8175, 0.7386], ["O", 0.671, 0.2807, 0.3859], ["O", 0.2961, 0.5823, 0.2591], ["N", 0.7268, 0.7999, 0.5236], ["O", 0.0794, 0.3146, 0.4689], ["O", 0.8055, 0.6009, 0.8753], ["O", 0.1584, 0.7147, 0.2542], ["Si", 0.0909, 0.1809, 0.4697], ["Si", 0.0159, 0.1562, 0.2887], ["O", 0.7556, 0.563, 0.7652], ["O", 0.9796, 0.7449, 0.8074], ["O", 0.1694, 0.1762, 0.4223], ["O", 0.4923, 0.1262, 0.6885], ["O", 0.0229, 0.4585, 0.2347], ["Si", 0.971, 0.504, 0.539], ["Si", 0.2335, 0.0781, 0.2976], ["O", 0.5185, 0.8051, 0.4744], ["O", 0.8715, 0.5813, 0.3092], ["Sc", 0.8884, 0.7806, 0.408], ["O", 0.8169, 0.3042, 0.8906], ["N", 0.9671, 0.6406, 0.5603], ["Si", 0.093, 0.2253, 0.6426], ["O", 0.6505, 0.4056, 0.2125], ["O", 0.9342, 0.1732, 0.6362], ["N", 0.2986, 0.1397, 0.7432], ["O", 0.5233, 0.9724, 0.2438], ["Si", 0.5216, 0.7953, 0.7118], ["O", 0.9487, 0.0934, 0.859], ["O", 0.6428, 0.2955, 0.2941], ["O", 0.8049, 0.8293, 0.8284], ["Si", 0.4686, 0.8764, 0.5144], ["O", 0.4868, 0.8595, 0.8281], ["Si", 0.2012, 0.0593, 0.4036], ["O", 0.1253, 0.21, 0.7899], ["O", 0.6525, 0.0757, 0.3285], ["O", 0.7513, 0.9245, 0.615], ["Si", 0.644, 0.3899, 0.4136], ["Si", 0.1568, 0.5759, 0.2677], ["Si", 0.5389, 0.0288, 0.6647], ["O", 0.8099, 0.764, 0.3351], ["Si", 0.9036, 0.7507, 0.8567], ["Si", 0.7208, 0.4074, 0.7617], ["O", 0.6944, 0.4142, 0.4682], ["H", 0.2896, 0.3531, 0.2556], ["H", 0.5679, 0.7366, 0.2087], ["H", 0.9818, 0.1683, 0.2082], ["H", 0.018, 0.3698, 0.2329], ["H", 0.4677, 0.1266, 0.8809], ["H", 0.471, 0.3299, 0.8687], ["H", 0.707, 0.9772, 0.8972], ["H", 0.4347, 0.6248, 0.8626]]}, "structure_after_r2scan": {"lattice_angstrom": [[11.424, 0.0, 0.0], [-5.712, 9.894, 0.0], [0.0, 0.0, 27.849]], "sites_fractional": [["W", 0.2286, 0.7797, 0.0574], ["Se", 0.8963, 0.4472, 0.9971], ["Se", 0.8946, 0.4454, 0.1172], ["W", 0.3951, 0.1122, 0.0557], ["Se", 0.0631, 0.78, 0.9966], ["Se", 0.0631, 0.7805, 0.1174], ["W", 0.2288, 0.2794, 0.0568], ["Se", 0.8965, 0.948, 0.9976], ["Se", 0.8968, 0.9471, 0.1174], ["W", 0.3939, 0.611, 0.0579], ["Se", 0.0613, 0.2795, 0.9972], ["Se", 0.0631, 0.2802, 0.1172], ["W", 0.5615, 0.9472, 0.0573], ["Se", 0.2288, 0.6127, 0.9975], ["Se", 0.228, 0.6127, 0.1178], ["W", 0.5604, 0.4447, 0.0566], ["Se", 0.2276, 0.1124, 0.9962], ["Se", 0.2299, 0.1127, 0.1165], ["W", 0.7291, 0.7823, 0.0569], ["Se", 0.3947, 0.4463, 0.9968], ["Se", 0.3946, 0.444, 0.1175], ["W", 0.8954, 0.1133, 0.0576], ["Se", 0.559, 0.7779, 0.9983], ["Se", 0.5611, 0.7811, 0.1167], ["W", 0.7293, 0.2792, 0.0567], ["Se", 0.395, 0.9445, 0.9966], ["Se", 0.3948, 0.9477, 0.117], ["W", 0.8979, 0.6141, 0.057], ["Se", 0.5644, 0.2809, 0.9958], ["Se", 0.5605, 0.277, 0.1158], ["W", 0.0624, 0.9457, 0.0568], ["Se", 0.7294, 0.6146, 0.9973], ["Se", 0.7289, 0.6136, 0.115], ["W", 0.0618, 0.4463, 0.0574], ["Se", 0.729, 0.1113, 0.9972], ["Se", 0.7286, 0.1137, 0.1176], ["O", 0.1569, 0.9287, 0.2858], ["Si", 0.6319, 0.3573, 0.5267], ["O", 0.1368, 0.1171, 0.6135], ["Si", 0.1095, 0.0364, 0.5624], ["O", 0.9011, 0.6188, 0.2188], ["Si", 0.8202, 0.8839, 0.8808], ["Si", 0.1055, 0.4669, 0.6218], ["O", 0.9918, 0.4023, 0.5804], ["O", 0.3964, 0.875, 0.6292], ["O", 0.4603, 0.7727, 0.5589], ["O", 0.3573, 0.6744, 0.7386], ["Si", 0.7056, 0.2367, 0.3359], ["Si", 0.7766, 0.0619, 0.6101], ["O", 0.556, 0.639, 0.2152], ["O", 0.5546, 0.9152, 0.702], ["Si", 0.9709, 0.3499, 0.4603], ["Si", 0.0129, 0.38, 0.3465], ["O", 0.2777, 0.1282, 0.3503], ["O", 0.1498, 0.153, 0.2724], ["O", 0.465, 0.2303, 0.8705], ["O", 0.7833, 0.7026, 0.6119], ["O", 0.1585, 0.361, 0.6312], ["O", 0.1887, 0.9527, 0.55], ["O", 0.96, 0.2014, 0.2413], ["Sc", 0.3403, 0.9144, 0.2681], ["O", 0.3022, 0.0443, 0.4403], ["O", 0.6392, 0.5472, 0.2882], ["O", 0.4156, 0.8715, 0.3224], ["O", 0.0614, 0.2775, 0.3266], ["Si", 0.8043, 0.5778, 0.596], ["O", 0.8, 0.1111, 0.5548], ["O", 0.6682, 0.4759, 0.5652], ["O", 0.8166, 0.2174, 0.4694], ["Si", 0.4814, 0.9601, 0.8236], ["O", 0.9902, 0.3708, 0.4024], ["O", 0.9584, 0.7957, 0.4786], ["O", 0.3059, 0.8328, 0.5054], ["O", 0.8004, 0.3615, 0.7197], ["Si", 0.7203, 0.1534, 0.5163], ["Si", 0.7861, 0.8234, 0.5803], ["Si", 0.9327, 0.1006, 0.8074], ["Si", 0.4446, 0.6884, 0.7874], ["O", 0.4102, 0.9699, 0.8722], ["Si", 0.3872, 0.7351, 0.6104], ["O", 0.8439, 0.8058, 0.2503], ["Si", 0.5333, 0.52, 0.4021], ["O", 0.4767, 0.5654, 0.359], ["O", 0.4643, 0.6927, 0.6513], ["Si", 0.419, 0.108, 0.7392], ["O", 0.3965, 0.552, 0.8181], ["N", 0.6311, 0.8313, 0.2956], ["Sc", 0.9986, 0.7526, 0.2687], ["Sc", 0.6535, 0.3442, 0.8852], ["O", 0.6467, 0.0532, 0.8274], ["O", 0.751, 0.312, 0.5408], ["Sc", 0.3697, 0.0505, 0.5053], ["O", 0.0706, 0.9213, 0.3894], ["Si", 0.6214, 0.7399, 0.4733], ["O", 0.0309, 0.4823, 0.6692], ["O", 0.9414, 0.0257, 0.4711], ["O", 0.6575, 0.0847, 0.6323], ["O", 0.8294, 0.9831, 0.7707], ["O", 0.6932, 0.8841, 0.907], ["Si", 0.788, 0.8591, 0.2955], ["Si", 0.871, 0.6525, 0.7607], ["N", 0.9961, 0.4917, 0.4871], ["O", 0.4823, 0.2376, 0.5289], ["O", 0.904, 0.0131, 0.3092], ["O", 0.5391, 0.263, 0.7494], ["Si", 0.1656, 0.1474, 0.7438], ["O", 0.962, 0.6255, 0.7232], ["O", 0.1065, 0.1873, 0.6994], ["Sc", 0.0919, 0.756, 0.5177], ["Sc", 0.8286, 0.4418, 0.2528], ["Si", 0.5674, 0.9379, 0.2985], ["Sc", 0.7206, 0.6185, 0.2149], ["O", 0.2316, 0.6131, 0.6067], ["O", 0.4338, 0.0061, 0.7765], ["N", 0.9431, 0.9263, 0.557], ["N", 0.8898, 0.8005, 0.9038], ["O", 0.1641, 0.1526, 0.5206], ["Sc", 0.4731, 0.6061, 0.2884], ["O", 0.9002, 0.2226, 0.8129], ["Si", 0.7641, 0.2078, 0.8372], ["O", 0.4868, 0.3585, 0.4093], ["O", 0.388, 0.3973, 0.2696], ["Si", 0.7507, 0.8186, 0.7712], ["N", 0.7085, 0.5483, 0.3892], ["Si", 0.7491, 0.5972, 0.3312], ["O", 0.7266, 0.3162, 0.8115], ["O", 0.3732, 0.1299, 0.2639], ["Sc", 0.5159, 0.3283, 0.2608], ["Si", 0.9035, 0.4935, 0.6874], ["Si", 0.8789, 0.879, 0.4981], ["O", 0.7572, 0.8117, 0.4384], ["O", 0.8663, 0.3306, 0.3205], ["N", 0.5893, 0.738, 0.752], ["N", 0.5558, 0.0352, 0.512], ["O", 0.1138, 0.5304, 0.3269], ["O", 0.5361, 0.5838, 0.4543], ["O", 0.8122, 0.5051, 0.6455], ["O", 0.8454, 0.7731, 0.7429], ["O", 0.6758, 0.2803, 0.3885], ["O", 0.3043, 0.5892, 0.2613], ["N", 0.7176, 0.7799, 0.5239], ["O", 0.0732, 0.297, 0.4773], ["O", 0.7315, 0.5339, 0.8747], ["O", 0.1645, 0.7193, 0.2599], ["Si", 0.0869, 0.1646, 0.4732], ["Si", 0.0159, 0.1568, 0.2887], ["O", 0.7241, 0.5141, 0.7642], ["O", 0.9299, 0.6886, 0.8154], ["O", 0.1667, 0.1714, 0.4245], ["O", 0.4563, 0.0781, 0.6857], ["O", 0.0318, 0.4641, 0.2382], ["Si", 0.9301, 0.4627, 0.5412], ["Si", 0.2374, 0.0889, 0.2951], ["O", 0.5208, 0.8009, 0.4705], ["O", 0.8773, 0.5852, 0.3114], ["Sc", 0.8959, 0.7812, 0.4086], ["O", 0.762, 0.2516, 0.8916], ["N", 0.9398, 0.6084, 0.5616], ["Si", 0.08, 0.2006, 0.6428], ["O", 0.6631, 0.4175, 0.2137], ["O", 0.9194, 0.1437, 0.6381], ["N", 0.2722, 0.1002, 0.7451], ["O", 0.5278, 0.9753, 0.246], ["Si", 0.4957, 0.7541, 0.7054], ["O", 0.9171, 0.0349, 0.8599], ["O", 0.6528, 0.3022, 0.2959], ["O", 0.7518, 0.7757, 0.8294], ["Si", 0.4626, 0.8621, 0.5113], ["O", 0.452, 0.8055, 0.822], ["Si", 0.2068, 0.0633, 0.4026], ["O", 0.0874, 0.1571, 0.79], ["O", 0.6636, 0.0819, 0.3291], ["O", 0.7309, 0.9023, 0.6139], ["Si", 0.6419, 0.3857, 0.4153], ["Si", 0.1648, 0.5809, 0.2718], ["Si", 0.5168, 0.993, 0.6614], ["O", 0.8109, 0.7637, 0.3378], ["Si", 0.8374, 0.6863, 0.8609], ["Si", 0.695, 0.3608, 0.7589], ["O", 0.681, 0.4071, 0.4713], ["H", 0.2921, 0.3468, 0.2641], ["H", 0.5457, 0.712, 0.2028], ["H", 0.9327, 0.1439, 0.2135], ["H", 0.0239, 0.3745, 0.2355], ["H", 0.4111, 0.0558, 0.8755], ["H", 0.4077, 0.2372, 0.8467], ["H", 0.6651, 0.9443, 0.894], ["H", 0.3656, 0.5514, 0.8502]]}, "definitions": "The barrier for holes is the channel's valence edge less the insulator's, and that for electrons is the insulator's conduction edge less the channel's. By our own rule, the glass's valence edge passes over one filled level for every 20 anions, which in oxides usually puts it 0.2 to 0.7 eV under the highest, and with nitrogen can put it further. Its conduction edge passes over up to as many empty levels that are spread over fewer than ten atoms.", "run_times": ["r²SCAN and HSE06 on the channel in our DFT code, 2 runs (3 to 12 atoms): 24 to 45 s each on 16 vCPUs (AMD EPYC, Intel Xeon).", "melt, quench and vibrations of the glass with PET-MAD, 6 runs (115 atoms): 2,435 to 3,350 s each on 4 vCPUs (AMD EPYC).", "r²SCAN relaxation of the glass in our DFT code, 6 runs (115 atoms): 192 to 335 s each on 16 vCPUs (AMD EPYC, Intel Xeon).", "levels of the glass in our DFT code, once with HSE06 and twice with dielectric-dependent PBE0, 6 runs (115 atoms): 290 to 438 s each on 16 vCPUs (AMD EPYC, Intel Xeon).", "melt and quench of the film with PET-MAD, 16 runs (152 atoms): 2,594 to 3,321 s each on 4 vCPUs (AMD EPYC).", "relaxation of the sheet on the film with PET-MAD and D3, 16 runs (188 atoms): 354 to 867 s each on 4 vCPUs (AMD EPYC, Intel Xeon).", "r²SCAN+rVV10 relaxation of the stack in our DFT code, 16 runs (188 atoms): 85 to 270 s each on 16 vCPUs (AMD EPYC, Intel Xeon)."]}